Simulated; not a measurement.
{"formula": "LaNi2Pt", "space_group": "R-3m", "property": "Bader charges", "method": {"name": "r²SCAN, with Bader's analysis of the density", "program": "our DFT code", "known_error": "In our tests on over 100 crystals, our DFT code's and VASP's mean charges of an element differed by 0.01 e in the median, and by about 0.3 e at most, in perchlorates, where our DFT code's match a calculation with all the electrons."}, "notes": ["A Bader charge is not an oxidation state: in a salt it's usually smaller, and in an alloy it also counts how the atoms share the space.", "Our own script averages the atoms' charges, and gives any maximum of the density on a bond between two like atoms of a non-metal or metalloid to those atoms.", "Electrons between the atoms, as in an electride, count as an atom's unless the density has a maximum there.", "The values leave out spin–orbit coupling."], "structure": {"cell": {"a": 4.298, "c": 13.938}, "sites": [["La", "3a", 0, 0, 0], ["Ni", "6c", 0, 0, 0.1865], ["Pt", "3b", 0, 0, 0.5]], "relaxed_in": "r²SCAN", "starting_structure": "a calculated one from the Alexandria database"}, "values": {"mean_charges_e": {"La": 1.54, "Ni": -0.22, "Pt": -1.1}, "mean_basin_volumes_Å3": {"La": 21.9, "Ni": 14.1, "Pt": 24.1}}, "ground_state": {"method": "r²SCAN", "program": "our DFT code", "energy_above_hull_meV_per_atom": 97, "magnetic_order": "none"}, "run_times": {"this_property": ["Our DFT code, r²SCAN single point with Bader charges (4 atoms, 3,125 k-points): 36 s on 4 vCPUs (Intel Xeon)."]}}